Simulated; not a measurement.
{"formula": "ThTi2O6", "space_group": "C2/m", "property": "spin–orbit splittings at the band edges", "method": {"name": "r²SCAN with spin–orbit coupling", "program": "dft", "known_error": "In our tests on 11 semiconductors with no atom heavier than tellurium, r²SCAN's split-off energies were typically 5% under the measured ones (in Carrier and Wei, arXiv:cond-mat/0403409), while its gaps are usually too narrow, and its spin splittings have had only one test against measurement (Sakano et al., arXiv:1205.3005)."}, "notes": ["The bands, and so the gap, were made self-consistent with spin–orbit coupling, with no atom moved.", "The crystal has an inversion, which with time reversal keeps every level twofold, so no band's spins are split.", "Coordinates of k are in the reciprocal axes of the conventional cell.", "The remaining notes are on the crystal's structure and ground state.", "In a wide-gap oxide of Ti, V, Nb, Ta, Mo or W, the gap in r²SCAN is typically 0 to 15% below the measured edge of absorption, by our tests."], "structure": {"cell": {"a": 9.852, "b": 3.823, "c": 7.05, "beta": 119.07}, "sites": [["Th", "2a", 0, 0, 0], ["Ti", "4i", 0.1765, 0, 0.6062], ["O", "4i", 0.0237, 0, 0.6879], ["O", "4i", 0.2791, 0, 0.4056], ["O", "4i", 0.3439, 0, 0.8899]], "relaxed_in": "r²SCAN", "starting_structure": "a measured one from the Crystallography Open Database"}, "values": {"r²SCAN_gap_without_the_coupling_eV": 3.44, "r²SCAN_gap_with_the_coupling_eV": 3.38, "valence_top_at": "near k = (0.39, 0.26, 0.05)", "conduction_bottom_at": "zone-boundary point k = (1, 0, −0.5)", "valence_spin_splitting_meV": 0, "valence_spin_splitting_coefficient_α_eV_Å": 0, "conduction_spin_splitting_meV": 0, "conduction_spin_splitting_coefficient_α_eV_Å": 0}, "ground_state": {"method": "r²SCAN", "program": "dft", "energy_above_hull_meV_per_atom": 0, "magnetic_order": "none"}, "notes_on_the_results": {"notes": ["Without the coupling, neither edge is a threefold level that lies clear of the other bands, so no split-off energy is given."]}, "run_times": {"this_property": ["r²SCAN+SOC single point with band energies (9 atoms, 100 k-points, with a search for the band edges over many further k-points): 11 s on 16 vCPUs (AMD EPYC)."]}}